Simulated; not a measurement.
{"formula": "PdTiTe2", "space_group": "P2_1/c", "property": "plasma frequency and Fermi velocity", "method": {"name": "r²SCAN+rVV10", "program": "The DFT code and BoltzTraP2 26.3.1", "known_error": "In our tests on 28 metals, its plasma frequencies missed the measured ones by 13% in the median and were mostly too high, most of all in the magnets Fe and FeSn, at 1.7 and 2.6 times the measured."}, "notes": ["BoltzTraP2 interpolated the bands from 2856 irreducible k-points. The sums over the Fermi surface are at 300 K, without spin–orbit coupling. The plasma frequency is Drude's, unscreened. All electrons are taken to have one mean free path λ, which isn't calculated. Correlations that make electrons heavier are left out."], "caution": "Some of these results are doubtful; see the notes after them.", "structure": {"cell": {"a": 8.205, "b": 6.527, "c": 8.272, "beta": 116.16}, "sites": [["Pd", "4e", 0.1135, 0.1562, 0.0633], ["Ti", "4e", 0.0322, 0.5316, 0.8146], ["Te", "4e", 0.2218, 0.7277, 0.1591], ["Te", "4e", 0.3182, 0.2343, 0.405]], "relaxed_in": "r²SCAN+rVV10", "starting_structure": "a calculated one from the Open Quantum Materials Database"}, "values": {"plasma_frequency_eV": 0.43, "rms_fermi_velocity_1e5_m_per_s": 1.49, "resistivity_times_mean_free_path_1e-16_ohm_m2": 446, "lowest_plasma_frequency_eV": 0.31, "highest_plasma_frequency_eV": 0.55, "resistivity_times_mean_free_path_along_best_axis_1e-16_ohm_m2": 276, "resistivity_times_mean_free_path_along_worst_axis_1e-16_ohm_m2": 757}, "ground_state": {"method": "r²SCAN+rVV10", "program": "dft", "energy_above_hull_meV_per_atom": 32, "magnetic_order": "none"}, "notes_on_the_results": {"notes": ["The plasma frequency is 0.55 eV at 9° from c, 0.39 at 9° from the normal to the bc plane and 0.31 along b, with a root mean square of 0.43. On their own k-mesh, these sums have 0.078 states per eV and atom at the Fermi level.", "The resistivity times λ is 276 × 10⁻¹⁶ Ω m² at 7° from c, 558 at 7° from the normal to the bc plane and 757 along b, with a harmonic mean of 446.", "In this method it has few carriers, whose number rests on a slight overlap of the bands, so these figures are only rough.", "The remaining notes are on the crystal's structure and ground state.", "The ground state's bands, in r²SCAN+rVV10, touch or overlap only slightly, and that functional can close a real gap.", "Spin–orbit coupling takes the ground state's density of states at the Fermi level from 0.10 to 0.13 per eV per atom."]}, "run_times": {"this_property": ["r²SCAN+rVV10 single point with band energies, 12 runs (16 atoms, 120 k-points): from 20 s (bands at 65 k-points) to 1.7 min (bands at 952 k-points) on 16 vCPUs, summing to 10 min.", "BoltzTraP2, band interpolation and Boltzmann transport, 5 runs (16 atoms): from 2 s (5 bands, 65 irreducible k-points) to 44 s (6 bands, 2,856 irreducible k-points) on 4 vCPUs (AMD EPYC), summing to 57 s.", "Together these used 2.8 vCPU-hours."]}}